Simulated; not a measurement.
{"subject": "A step of wet etching: the Si–O bond of Si(CH₃)₃–OSi(OH)₃, attacked in water by HF, with 3 further water molecules", "context": "The cluster is a free molecule that stands for one site of a silylated oxide or low-k film, with no lattice to hold it. The etchant is met in dilute HF. Clusters and etchants are crossed systematically, so this needn't be a workable etch, and one step's rate isn't a film's etch rate.", "cluster_smiles": "C[Si:1](C)(C)[O:2][Si](O)(O)O", "etchant_smiles": "[FH:3]", "numbered_atoms": "1 is the centre, 2 leaves it, and 3 or an atom like it attacks. Protons on N, O, S and halogens are free to move, so the names are of the starting forms.", "total_charge": 0, "method": {"search": "A learned potential (OrbMol-v2), with a correction for the solvent that we fitted to DFT, searched at random for the complexes, intermediates and saddles, with protons passing directly or by way of the other molecules. It kept only paths on which the named etchant breaks the named bond, though a water may bind the centre too, and which leave the cluster's other bonds whole. So an attack by another of the molecules, on another bond or on a capping group may be faster. Most of that search ran on a quicker network that we taught to copy the potential, which then refined the lowest. All structures are closed shells, so no path by way of radicals, or of the solid's own electrons and holes, was searched.", "structures_and_vibrations": "B3LYP-D4 in PySCF, in a C-PCM continuum of water with SMD's radii (but at least 2 Å for metals), then converged the lowest candidates, followed each saddle downhill to both its ends by relaxations in short steps, and gave the vibrations, by differences of its forces. Its basis is def2-SVP on H to F, and def2-TZVP on heavier atoms without the main groups' f functions, with diffuse functions on N, chalcogens and halogens. Every structure, vibration and energy here is from DFT or beyond. ", "energies": "Final energies are single points by PySCF, in the def2-TZVPD basis with density fitting, in SMD's continuum of water at 25 °C, with SMD18's radii for Br and I and at least 2 Å for each metal. Elements past Kr have def2's scalar-relativistic core potentials, and there is no other relativity, no spin–orbit coupling and no counterpoise correction. The second continuum is C-PCM, with 1.2 times the van der Waals radii (1.32 Å for H, and at least 2.4 Å for metals) and no surface tensions. The values in a vacuum are on the same structures. There most ions with two or more negative charges don't bind their last electrons, which only the basis holds in. CCSD(T) is a composite estimate of its basis limit in a vacuum, with ωB97M-V's solvation energy added: Hartree–Fock in quadruple zeta, MP2's correlation extrapolated from triple and quadruple zeta (both by PySCF), and Psi4's DLPNO-CCSD(T) less its local MP2 in triple zeta, with its normal cut-offs, but for a tight one on pairs and looser ones on triples. The bases are jun-cc-pV(n+d)Z for H, B to F and Al to Cl, cc-pwCVnZ for the d block, and aug-cc-pwCVnZ less its highest diffuse shell for the heavier p block, with core potentials from Cu on. The d block's outer cores and the heavier p block's d shells are correlated, and other cores are frozen. On 14 small reactions of ours, the local approximation was 0.014 eV (0.6% of their mean size) from canonical CCSD(T) on average, and at most 0.04 eV (3%), and bound every complex a little too weakly.", "charges_and_bond_orders": "Charges, Wiberg's bond orders (both in intrinsic atomic orbitals) and frontier levels are ωB97M-V's in SMD. Atoms are numbered by their lines in that point's own structure, and angles are in degrees.", "free_energies": "A free energy adds to each method's energy the zero-point and thermal terms of a rigid rotor and harmonic oscillator, with Grimme's free-rotor entropy for soft modes, at 1 mol/L. Each state is the lowest arrangement that was found for it, with no symmetry number or entropy of conformers, so values are for one bond. Changes of conformer and of hydrogen bonds, the moves of protons away from an intermediate's centre or within the reactants' and products' complexes, and a metal's uptake of water are all taken to be fast.", "barriers_and_rates": "The barrier is the largest rise in free energy along the path, from the separate reactants, their complex, or any intermediate that is reached before that rise's top. B3LYP-D4, with estimated thermal terms, judges which minima off the path are so reached. But where such a minimum seemed deep enough to raise the barrier, and its way in lay within about 30 kJ/mol of that top, ωB97M-V at 25 °C settles it for all methods. Every method's barrier is along the path that is lowest by ωB97M-V, which needn't be its own lowest. Rates are Eyring's, with no tunnelling or recrossing. The continuum is that of pure water at 25 °C at every temperature, which is a rough stand-in for a hot or concentrated bath, and its own entropy is counted in the energy. Bringing molecules together costs a gas's entropy here, so a barrier from the separate reactants probably grows too fast with temperature, by roughly 15 kJ/mol in 100 K, and these rates give no reliable activation energy."}, "known_errors": "These calculations missed their check against measurements, in every method. On 31 measured rates of molecules in water, ωB97M-V's barriers are 13 kJ/mol (17%) off on average, which is over a hundredfold in rate. It orders 49 of 53 clearly different pairs of molecules' rates rightly, but its differences are about as far off as the measured ones are large. Against 19 etch rates of Si, Ge and their compounds, each taken as one site's barrier, it's 27 kJ/mol (30%) off, and orders only 16 of 21 clear pairs rightly, so it doesn't predict selectivities. Its 22 activation energies are 30 kJ/mol (51%) too low on average. No molecule tested an oxidation, fluoride's attack on Si, or any bond of Si or Ge but Si–O, and nothing tested HfO₂, ZrO₂, a low-k film or any III–V compound but AlN. For Si–O bonds, ωB97M-V's barriers are 13 kJ/mol (19%) too high on average for four methylsiloxanes with H₃O⁺ and OH⁻, but 30 (30%) too low against six etch rates of silica. In our own tests, three new searches in place of the one, with an earlier and less thorough way of following them up, moved 102 barriers by 4 kJ/mol (6%) on average, 13 of them by over 10, and by at most 26. Converging and vibrating the structures again in a triple-zeta basis on every atom moved 21 smaller cases' barriers by 1.2 kJ/mol (1.4%) on average, and by at most 4. The forces leave out the grid's response. Adding it, on a finer grid, moved 34 structures' free energies by 0.3 kJ/mol on average (0.4% of a typical barrier), and by at most 3.", "separate_reactants": {"about": "The zero of every level is the cluster alone at 1 mol/L, and the etchant together with its waters at 1 mol/L, each in the continuum.", "cluster": {"centre": "Si2", "centre's_charge": 1.6, "centre's_neighbours": [{"atoms": "Si2–O5", "group": "O(Si), which leaves", "length_ang": 1.676, "bond_order": 0.69, "charge": -1.01, "hydrogen_bonds_accepted": 0}, {"atoms": "Si2–C1", "group": "CH₃", "length_ang": 1.861, "bond_order": 0.84, "charge": -0.91, "angle_from_the_leaving_atom": 106}, {"atoms": "Si2–C3", "group": "CH₃", "length_ang": 1.864, "bond_order": 0.83, "charge": -0.92, "angle_from_the_leaving_atom": 108}, {"atoms": "Si2–C4", "group": "CH₃", "length_ang": 1.864, "bond_order": 0.83, "charge": -0.92, "angle_from_the_leaving_atom": 108}], "highest_filled_eV": -10.325, "lowest_empty_eV": 0.655, "imaginary_modes_counted_as_real_per_cm": ["32i"]}, "etchant_with_its_waters": {"molecules": "HF + 3 H₂O", "highest_filled_eV": -11.694}}, "mechanism": "associative: the centre takes a new group, and the bond breaks afterwards", "lowest_path_found": [{"point": "the reactants' complex", "molecules": "Si₂C₃H₁₂O₄ + HF + 3 H₂O", "free_energy_at_25_C_kJ_per_mol": {"ωB97M-V": 19.6, "PBE0-D3(BJ)": 17.1, "r²SCAN-D4": 15.1, "LC-ωPBE-D3(BJ)": 22.8, "CCSD(T)": 23.3, "ωB97M-V in C-PCM": 21.7}, "energy_without_thermal_terms_by_ωB97M-V_kJ_per_mol": -44.0, "centre": "Si2", "centre's_charge": 1.59, "centre's_neighbours": [{"atoms": "Si2–O5", "group": "O(Si), which leaves", "length_ang": 1.69, "bond_order": 0.67, "charge": -1.0, "hydrogen_bonds_accepted": 1}, {"atoms": "Si2–C1", "group": "CH₃", "length_ang": 1.862, "bond_order": 0.83, "charge": -0.91, "angle_from_the_leaving_atom": 108}, {"atoms": "Si2–C3", "group": "CH₃", "length_ang": 1.863, "bond_order": 0.83, "charge": -0.91, "angle_from_the_leaving_atom": 108}, {"atoms": "Si2–C4", "group": "CH₃", "length_ang": 1.861, "bond_order": 0.85, "charge": -0.91, "angle_from_the_leaving_atom": 106}]}, {"point": "saddle 1", "what": "Between the two ends of its descents, Si2–F10 forms, H26 moves from F10 to O11 and H28 moves from O11 to O13.", "unstable_mode_per_cm": "303i", "that_mode_mostly_changes": ["O11–H28", "O13–H28"], "free_energy_at_25_C_kJ_per_mol": {"ωB97M-V": 100.9, "PBE0-D3(BJ)": 105.8, "r²SCAN-D4": 96.1, "LC-ωPBE-D3(BJ)": 104.4, "CCSD(T)": 116.4, "ωB97M-V in C-PCM": 117.7}, "energy_without_thermal_terms_by_ωB97M-V_kJ_per_mol": 42.7, "note": "By ωB97M-V, with the thermal terms, it lies under a neighbouring minimum, and so is no barrier from that side.", "centre": "Si2", "centre's_charge": 1.53, "centre's_neighbours": [{"atoms": "Si2–O5", "group": "O(Si), which leaves", "length_ang": 1.827, "bond_order": 0.48, "charge": -1.02, "hydrogen_bonds_accepted": 1}, {"atoms": "Si2–C1", "group": "CH₃", "length_ang": 1.878, "bond_order": 0.83, "charge": -0.89, "angle_from_the_leaving_atom": 98}, {"atoms": "Si2–C3", "group": "CH₃", "length_ang": 1.889, "bond_order": 0.83, "charge": -0.87, "angle_from_the_leaving_atom": 92}, {"atoms": "Si2–C4", "group": "CH₃", "length_ang": 1.89, "bond_order": 0.83, "charge": -0.87, "angle_from_the_leaving_atom": 92}, {"atoms": "Si2–F10", "group": "F", "length_ang": 2.043, "bond_order": 0.27, "charge": -0.67, "hydrogen_bonds_accepted": 1, "angle_from_the_leaving_atom": 170}], "other_changing_bonds": [{"atoms": "F10–H26", "length_ang": 1.482, "bond_order": 0.18}, {"atoms": "O11–H26", "length_ang": 1.024, "bond_order": 0.66}, {"atoms": "O11–H28", "length_ang": 1.297, "bond_order": 0.35}, {"atoms": "O13–H28", "length_ang": 1.14, "bond_order": 0.49}], "other_imaginary_modes_counted_as_real_per_cm": ["35i", "12i"]}, {"point": "intermediate 1", "what": "an adduct", "molecules": "Si₂C₃H₁₂O₄F⁻ + H₃O⁺ + 2 H₂O", "free_energy_at_25_C_kJ_per_mol": {"ωB97M-V": 112.3, "PBE0-D3(BJ)": 119.3, "r²SCAN-D4": 110.3, "LC-ωPBE-D3(BJ)": 119.9, "CCSD(T)": 126.6, "ωB97M-V in C-PCM": 130.1}, "energy_without_thermal_terms_by_ωB97M-V_kJ_per_mol": 37.7, "centre": "Si2", "centre's_charge": 1.55, "centre's_neighbours": [{"atoms": "Si2–O5", "group": "O(Si), which leaves", "length_ang": 1.853, "bond_order": 0.47, "charge": -1.04, "hydrogen_bonds_accepted": 0}, {"atoms": "Si2–C1", "group": "CH₃", "length_ang": 1.896, "bond_order": 0.82, "charge": -0.87, "angle_from_the_leaving_atom": 92}, {"atoms": "Si2–C3", "group": "CH₃", "length_ang": 1.894, "bond_order": 0.82, "charge": -0.87, "angle_from_the_leaving_atom": 91}, {"atoms": "Si2–C4", "group": "CH₃", "length_ang": 1.877, "bond_order": 0.83, "charge": -0.89, "angle_from_the_leaving_atom": 95}, {"atoms": "Si2–F10", "group": "F", "length_ang": 1.969, "bond_order": 0.31, "charge": -0.69, "hydrogen_bonds_accepted": 1, "angle_from_the_leaving_atom": 171}]}, {"point": "saddle 2", "what": "Between the two ends of its descents, Si2–O5 breaks, H28 moves from O11 to O12 and H29 moves from O12 to O5.", "unstable_mode_per_cm": "422i", "that_mode_mostly_changes": ["O12–H28", "O11–H28"], "free_energy_at_25_C_kJ_per_mol": {"ωB97M-V": 101.2, "PBE0-D3(BJ)": 106.6, "r²SCAN-D4": 96.2, "LC-ωPBE-D3(BJ)": 105.3, "CCSD(T)": 116.0, "ωB97M-V in C-PCM": 116.9}, "energy_without_thermal_terms_by_ωB97M-V_kJ_per_mol": 41.9, "note": "By ωB97M-V, with the thermal terms, it lies under a neighbouring minimum, and so is no barrier from that side.", "centre": "Si2", "centre's_charge": 1.54, "centre's_neighbours": [{"atoms": "Si2–O5", "group": "O(Si), which leaves", "length_ang": 1.927, "bond_order": 0.4, "charge": -1.01, "hydrogen_bonds_accepted": 1}, {"atoms": "Si2–C1", "group": "CH₃", "length_ang": 1.892, "bond_order": 0.83, "charge": -0.88, "angle_from_the_leaving_atom": 88}, {"atoms": "Si2–C3", "group": "CH₃", "length_ang": 1.894, "bond_order": 0.83, "charge": -0.87, "angle_from_the_leaving_atom": 87}, {"atoms": "Si2–C4", "group": "CH₃", "length_ang": 1.88, "bond_order": 0.83, "charge": -0.89, "angle_from_the_leaving_atom": 95}, {"atoms": "Si2–F10", "group": "F", "length_ang": 1.874, "bond_order": 0.37, "charge": -0.67, "hydrogen_bonds_accepted": 1, "angle_from_the_leaving_atom": 171}], "other_changing_bonds": [{"atoms": "O5–H29", "length_ang": 1.581, "bond_order": 0.15}, {"atoms": "O11–H28", "length_ang": 1.165, "bond_order": 0.46}, {"atoms": "O12–H28", "length_ang": 1.262, "bond_order": 0.37}, {"atoms": "O12–H29", "length_ang": 1.021, "bond_order": 0.68}]}, {"point": "the products' complex", "molecules": "SiC₃H₉F + SiH₄O₄ + 3 H₂O", "free_energy_at_25_C_kJ_per_mol": {"ωB97M-V": 12.6, "PBE0-D3(BJ)": 15.4, "r²SCAN-D4": 11.9, "LC-ωPBE-D3(BJ)": 21.2, "CCSD(T)": 13.9, "ωB97M-V in C-PCM": 19.6}, "energy_without_thermal_terms_by_ωB97M-V_kJ_per_mol": -48.6, "centre": "Si2", "centre's_charge": 1.64, "centre's_neighbours": [{"atoms": "Si2–O5", "group": "OH(Si), which leaves", "length_ang": 4.152, "bond_order": 0, "charge": -0.94, "hydrogen_bonds_accepted": 0}, {"atoms": "Si2–C1", "group": "CH₃", "length_ang": 1.853, "bond_order": 0.85, "charge": -0.92}, {"atoms": "Si2–C3", "group": "CH₃", "length_ang": 1.854, "bond_order": 0.85, "charge": -0.92}, {"atoms": "Si2–C4", "group": "CH₃", "length_ang": 1.854, "bond_order": 0.85, "charge": -0.92}, {"atoms": "Si2–F10", "group": "F", "length_ang": 1.674, "bond_order": 0.57, "charge": -0.57, "hydrogen_bonds_accepted": 2}]}], "barrier": {"at_25_C_kJ_per_mol": {"ωB97M-V": 112.3, "PBE0-D3(BJ)": 119.3, "r²SCAN-D4": 110.3, "LC-ωPBE-D3(BJ)": 119.9, "CCSD(T)": 126.6, "ωB97M-V in C-PCM": 130.1}, "range_over_the_methods_kJ_per_mol": 19.8, "that_range_as_percent_of_ωB97M-V's_barrier": 18, "by_ωB97M-V_it_runs": "from the separate reactants to intermediate 1", "its_parts_by_ωB97M-V_kJ_per_mol": {"energy_in_a_vacuum": 61.1, "the_continuum": -23.3, "zero_point_energy": 17.2, "thermal_enthalpy": -2.9, "minus_T_times_entropy": 60.2}, "the_same_rise_by_the_structures'_B3LYP-D4_kJ_per_mol": 123.5}, "rates": [{"celsius": 25, "barrier_by_ωB97M-V_kJ_per_mol": 112.3, "log10_of_the_rate_per_second_with_1_mol_per_L_of_etchant": {"ωB97M-V": -6.9, "PBE0-D3(BJ)": -8.1, "r²SCAN-D4": -6.5, "LC-ωPBE-D3(BJ)": -8.2, "CCSD(T)": -9.4, "ωB97M-V in C-PCM": -10.0}, "log10_of_the_dilute_rate_constant_from_the_separate_reactants_by_ωB97M-V_L_per_mol_s": -6.9}, {"celsius": 80, "barrier_by_ωB97M-V_kJ_per_mol": 123.4, "log10_of_the_rate_per_second_with_1_mol_per_L_of_etchant": {"ωB97M-V": -5.4, "PBE0-D3(BJ)": -6.4, "r²SCAN-D4": -5.1, "LC-ωPBE-D3(BJ)": -6.5, "CCSD(T)": -7.5, "ωB97M-V in C-PCM": -8.0}}], "net_reaction": {"about": "That bond's reaction with the neutral reagent, between separate molecules in the continuum with no explicit water, each at 1 mol/L but for water, which is pure. Against eight measured equilibria, ωB97M-V's net reactions are 28 kJ/mol (109%) too favourable for the four in which HF replaces a borate's OH, and 6 (47%) off on average for the rest. Against the NBS tables (Wagman et al., J. Phys. Chem. Ref. Data 11, Suppl. 2, 1982), ωB97M-V in SMD hydrates a lone HF 14 kJ/mol (43%) too weakly, and a water 4 kJ/mol (16%) too strongly, which by itself makes the side with HF too high.", "smiles": "C[Si](C)(C)O[Si](O)(O)O + F >> C[Si](C)(C)F + O[Si](O)(O)O", "free_energy_at_25_C_kJ_per_mol": {"ωB97M-V": -38.7, "PBE0-D3(BJ)": -36.5, "r²SCAN-D4": -41.7, "LC-ωPBE-D3(BJ)": -35.2, "CCSD(T)": -36.7, "ωB97M-V in C-PCM": -35.7}, "energy_without_thermal_terms_by_ωB97M-V_kJ_per_mol": -29.1}, "other_saddles_or_held_points": {"about": "These are the structures' own B3LYP-D4 energies, with no thermal terms, above the reactants' complex. None is on the paths above.", "list": [{"between": ["the products' complex", "a side reaction's product"], "is_a_saddle": true, "energy_kJ_per_mol": 120.7, "changing_bonds_ang": ["Si–O 2.02", "Si–F 1.80", "Si–F 2.69"]}, {"between": ["the reactants' complex", "the products' complex"], "is_a_saddle": true, "energy_kJ_per_mol": 121.1, "changing_bonds_ang": ["Si–O 2.02", "Si–F 1.81"]}, {"between": ["the reactants' complex", "an adduct"], "is_a_saddle": true, "energy_kJ_per_mol": 130.9, "changing_bonds_ang": ["Si–F 1.91", "O–H 1.14", "O–H 1.30", "O–H 1.62"]}]}, "starts_in_the_search": 9830, "series": ["Si–OSi(OH)₃, with OH or CH₃ on the centre, in which what changes is the number of CH₃ groups on the centre", "Si(CH₃)₃–OSi(OH)₃ with each etchant"], "structures_ang": {"the separate cluster": ["C 0.528 1.488 2.069", "Si 0.647 0.422 0.548", "C 1.447 1.340 -0.864", "C 1.530 -1.180 0.903", "O -0.928 0.057 0.106", "Si -1.859 -0.747 -0.932", "O -2.754 -1.910 -0.203", "O -0.844 -1.360 -2.069", "O -3.027 0.198 -1.583", "H 0.018 0.955 2.888", "H -0.031 2.415 1.860", "H 1.535 1.771 2.421", "H 0.890 2.262 -1.099", "H 1.481 0.718 -1.773", "H 2.481 1.623 -0.605", "H 1.024 -1.739 1.708", "H 1.561 -1.822 0.007", "H 2.569 -0.990 1.221", "H -2.290 -2.606 0.285", "H -1.220 -1.874 -2.798", "H -2.757 0.979 -2.088"], "the reactants' complex": ["C -1.567 -0.397 -3.150", "Si -0.083 -0.162 -2.050", "C 0.842 1.399 -2.471", "C 1.033 -1.651 -2.090", "O -0.636 -0.029 -0.459", "Si -1.299 1.124 0.493", "O -2.276 2.017 -0.468", "O -2.197 0.412 1.655", "O -0.151 2.098 1.123", "F 2.663 -1.044 1.539", "O 0.470 -2.000 1.241", "O -0.613 -0.843 3.484", "O 1.436 0.924 3.012", "H -2.135 -1.296 -2.857", "H -1.252 -0.520 -4.200", "H -2.244 0.471 -3.096", "H 1.684 1.557 -1.777", "H 1.249 1.340 -3.494", "H 0.183 2.281 -2.419", "H 1.895 -1.523 -1.416", "H 0.494 -2.564 -1.793", "H 1.419 -1.802 -3.112", "H -2.739 2.779 -0.089", "H -1.726 -0.052 2.390", "H 0.455 1.731 1.815", "H 1.739 -1.476 1.387", "H 0.025 -1.799 2.099", "H 0.022 -1.417 0.588", "H 0.127 -0.198 3.580", "H -0.850 -1.139 4.376", "H 2.052 0.316 2.549", "H 1.981 1.461 3.607"], "saddle 1": ["C 2.484 -0.746 -0.641", "Si 0.634 -0.582 -0.367", "C -0.074 -1.689 0.989", "C -0.301 0.379 -1.699", "O 0.664 0.870 0.741", "Si 1.630 2.081 1.129", "O 2.966 1.660 1.995", "O 0.758 3.074 2.109", "O 2.215 2.887 -0.188", "F 0.262 -2.198 -1.559", "O -2.239 -2.349 -1.585", "O -2.028 1.034 1.174", "O -3.372 -0.741 -0.151", "H 2.741 -1.607 -1.274", "H 2.887 0.162 -1.120", "H 3.004 -0.865 0.325", "H -1.171 -1.754 0.943", "H 0.315 -2.714 0.891", "H 0.194 -1.303 1.984", "H -0.187 -0.071 -2.696", "H -1.378 0.431 -1.479", "H 0.069 1.415 -1.738", "H 3.630 1.105 1.560", "H 1.183 3.883 2.431", "H 1.610 3.019 -0.933", "H -1.215 -2.316 -1.583", "H -2.487 -3.238 -1.286", "H -2.799 -1.474 -0.809", "H -1.041 1.030 1.074", "H -2.188 0.909 2.122", "H -3.980 -0.228 -0.710", "H -2.785 -0.067 0.353"], "intermediate 1": ["C -0.663 1.150 -1.717", "Si -1.153 -0.476 -0.873", "C -1.076 -1.007 0.944", "C -2.108 -1.651 -1.982", "O 0.502 -1.238 -1.207", "Si 1.957 -0.891 -0.667", "O 2.199 0.739 -0.407", "O 3.123 -1.465 -1.675", "O 2.315 -1.444 0.850", "F -2.757 0.528 -0.329", "O -1.664 2.194 1.378", "O 1.708 0.121 3.077", "O 0.883 1.985 1.543", "H -0.297 1.897 -0.998", "H -1.537 1.588 -2.223", "H 0.128 0.991 -2.465", "H -2.073 -1.044 1.405", "H -0.616 -2.004 1.019", "H -0.459 -0.324 1.544", "H -1.982 -2.691 -1.636", "H -3.184 -1.428 -2.013", "H -1.716 -1.604 -3.012", "H 2.231 1.303 -1.195", "H 2.876 -1.627 -2.598", "H 2.150 -2.380 1.037", "H -2.126 1.592 0.726", "H -1.897 3.096 1.110", "H -0.148 2.039 1.435", "H 1.023 -0.321 3.603", "H 1.125 1.285 2.262", "H 1.935 -0.516 2.358", "H 1.299 1.605 0.711"], "saddle 2": ["C 0.215 -1.531 -1.310", "Si -0.704 0.063 -0.870", "C -1.516 0.536 0.774", "C -0.808 1.334 -2.252", "O 0.952 0.734 -0.147", "Si 1.764 2.109 -0.148", "O 0.852 3.464 0.072", "O 2.505 2.484 -1.571", "O 2.879 1.951 1.062", "F -2.299 -0.789 -1.358", "O -0.313 -2.598 2.108", "O 1.452 -0.974 1.750", "O -2.351 -2.701 0.491", "H 1.209 -1.290 -1.717", "H -0.336 -2.125 -2.055", "H 0.374 -2.171 -0.429", "H -2.608 0.414 0.767", "H -1.111 -0.056 1.608", "H -1.286 1.591 0.997", "H 0.106 1.310 -2.867", "H -1.670 1.156 -2.912", "H -0.897 2.354 -1.844", "H 0.230 3.463 0.814", "H 3.090 1.816 -1.956", "H 3.485 2.692 1.213", "H -2.406 -2.008 -0.217", "H 0.088 -3.482 2.054", "H 0.512 -1.802 1.904", "H 1.277 -0.286 1.016", "H 1.570 -0.471 2.572", "H -1.089 -2.584 1.445", "H -3.165 -2.604 1.008"], "the products' complex": ["C -0.052 1.292 -2.110", "Si 1.315 0.055 -1.917", "C 2.890 0.568 -2.750", "C 0.799 -1.678 -2.332", "O -1.983 -1.125 0.312", "Si -2.697 0.019 1.239", "O -4.271 0.149 0.810", "O -2.602 -0.386 2.826", "O -2.101 1.516 0.962", "F 1.669 0.028 -0.281", "O 0.375 -2.030 1.311", "O 0.046 -0.378 3.528", "O 0.534 1.642 1.722", "H -0.946 0.980 -1.548", "H -0.328 1.378 -3.174", "H 0.257 2.288 -1.754", "H 3.702 -0.149 -2.543", "H 2.740 0.607 -3.842", "H 3.211 1.567 -2.414", "H 1.598 -2.398 -2.089", "H -0.111 -1.963 -1.782", "H 0.586 -1.755 -3.411", "H -4.820 -0.648 0.816", "H -1.696 -0.424 3.216", "H -1.154 1.662 1.201", "H 1.004 -1.499 0.793", "H 0.359 -1.588 2.189", "H -1.130 -1.511 0.644", "H 0.350 0.437 3.063", "H 0.437 -0.355 4.415", "H 1.053 1.204 1.021", "H 0.967 2.496 1.877"]}, "run_times": ["search by a learned potential (OrbMol-v2) plus a model of solvation (32 atoms): 1,177 s on 32 vCPUs (AMD EPYC).", "convergence of saddles, with the descents to their ends, by B3LYP-D4 in C-PCM water, in PySCF, 6 runs (32 atoms): 895 to 1,853 s each on 16 vCPUs (AMD EPYC).", "relaxation of the lowest candidates by B3LYP-D4 in C-PCM water, in PySCF, 3 runs (32 atoms): 406 to 615 s each on 16 vCPUs (AMD EPYC, Intel Xeon).", "vibrations by B3LYP-D4 in C-PCM water, in PySCF, 5 runs (32 atoms): 671 to 1,045 s each on 32 vCPUs (AMD EPYC).", "search by a learned potential (OrbMol-v2) plus a model of solvation, 3 runs (11 to 21 atoms): 19 to 305 s each on 16 vCPUs (AMD EPYC, Intel Xeon).", "relaxation of the lowest candidates by B3LYP-D4 in C-PCM water, in PySCF (21 atoms): 327 s on 8 vCPUs (AMD EPYC).", "vibrations by B3LYP-D4 in C-PCM water, in PySCF (21 atoms): 338 s on 16 vCPUs (AMD EPYC).", "relaxation of the lowest candidates by B3LYP-D4 in C-PCM water, in PySCF, 4 runs (2 to 14 atoms): 12 to 117 s each on 4 vCPUs (AMD EPYC).", "vibrations by B3LYP-D4 in C-PCM water, in PySCF, 4 runs (2 to 14 atoms): 7 to 202 s each on 4 vCPUs (AMD EPYC).", "search by a learned potential (OrbMol-v2) plus a model of solvation, 2 runs (2 to 9 atoms): 11 to 208 s each on 4 vCPUs (AMD EPYC).", "def2-TZVPD single points in PySCF, in four functionals in SMD water, and in ωB97M-V also in C-PCM and a vacuum, 5 runs (32 atoms): 739 to 856 s each on 8 vCPUs (AMD EPYC).", "def2-TZVPD single points in PySCF, in four functionals in SMD water, and in ωB97M-V also in C-PCM and a vacuum, 5 runs (2 to 21 atoms): 11 to 441 s each on 4 vCPUs (AMD EPYC, Intel Xeon)."]}